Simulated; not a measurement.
{"material": "amorphous As₄₆Se₅₄", "nominal_atomic_percent": {"As": 46.0, "Se": 54.0}, "how_its_cells_were_made": "A learned potential (a NEP) cooled 6 melts of about 100 atoms (starting temperature 1200 K) at 0.7 K/ps, under 0.3 GPa, and another, PET-MAD, annealed them. VASP, in r²SCAN+rVV10 without spin, then relaxed each glass's atoms and volume at 0 K. The melts were cooled under a load, which was chosen to bring six trial glasses near their measured densities. So fast a quench leaves more disorder than a real glass has, and the composition may really crystallise or unmix.", "cell": "Number 1 of 6. One cell's values scatter about the glass's.", "atoms_in_the_cell": {"As": 46, "Se": 54}, "structure": {"method": "A learned potential's quench, last relaxed in r²SCAN+rVV10 by our DFT code.", "cubic_cell_side_angstrom": 14.182, "positions_angstrom": {"As": [[2.64, 13.47, 6.82], [2.85, 2.97, 9.07], [3.58, 1.42, 2.06], [1.93, 6.2, 7.32], [11.2, 7.67, 11.54], [7.81, 5.95, 10.9], [1.76, 0.54, 0.55], [11.93, 8.82, 6.12], [0.3, 0.29, 9.1], [3.02, 2.72, 5.54], [4.94, 4.21, 9.7], [6.06, 8.22, 3.06], [6.83, 2.61, 10.3], [2.49, 5.89, 2.05], [13.62, 12.13, 0.32], [10.93, 3.34, 1.02], [9.83, 5.37, 2.05], [10.14, 10.86, 1.12], [2.34, 10.23, 11.5], [8.48, 13.76, 9.87], [9.52, 1.08, 8.07], [0.43, 7.75, 12.91], [13.58, 10.16, 1.86], [11.38, 7.19, 7.94], [8.04, 4.85, 5.04], [8.82, 7.68, 5.27], [6.25, 11.15, 9.2], [10.33, 2.23, 3.88], [13.37, 12.16, 9.13], [9.42, 12.99, 4.49], [3.25, 11.01, 13.74], [0.08, 7.04, 4.56], [3.78, 9.37, 6.93], [0.2, 3.59, 14.03], [7.18, 2.0, 0.13], [5.52, 14.09, 12.26], [11.27, 0.58, 11.22], [1.49, 10.11, 7.61], [0.03, 2.9, 11.63], [6.75, 0.71, 3.39], [6.73, 8.73, 8.72], [7.39, 5.47, 13.34], [6.87, 9.55, 0.05], [6.34, 3.3, 6.09], [13.61, 12.27, 5.09], [3.7, 8.94, 3.25]], "Se": [[2.48, 13.34, 9.23], [8.37, 11.89, 8.35], [1.62, 5.01, 9.41], [12.24, 4.71, 13.72], [4.79, 3.68, 4.23], [8.65, 13.76, 2.33], [0.63, 13.28, 2.09], [7.73, 14.1, 13.22], [5.5, 11.06, 12.85], [4.4, 0.94, 6.48], [8.88, 10.53, 13.26], [6.12, 0.39, 9.57], [9.1, 6.77, 0.23], [10.18, 5.62, 10.75], [6.53, 8.45, 5.4], [1.15, 10.53, 5.26], [12.13, 10.89, 3.64], [5.07, 2.15, 13.1], [11.39, 12.45, 10.51], [9.09, 6.61, 7.45], [2.64, 13.25, 13.01], [2.36, 2.3, 11.35], [0.12, 6.21, 2.32], [7.35, 13.82, 5.49], [11.66, 1.69, 9.12], [4.96, 11.51, 7.18], [10.08, 3.73, 5.74], [3.16, 6.94, 4.39], [5.45, 5.08, 7.53], [7.78, 4.24, 2.72], [4.36, 8.28, 8.98], [12.35, 3.17, 2.99], [11.22, 0.38, 5.07], [8.31, 3.13, 8.49], [0.02, 10.13, 12.04], [6.81, 10.43, 2.26], [8.64, 3.44, 13.0], [3.23, 7.99, 1.05], [9.75, 9.8, 5.86], [12.13, 12.02, 7.04], [11.78, 9.13, 0.66], [11.33, 12.88, 0.4], [11.81, 7.08, 4.44], [7.35, 8.3, 11.01], [1.85, 1.61, 3.75], [2.56, 7.83, 11.79], [0.53, 0.62, 6.73], [13.35, 6.57, 11.19], [13.42, 0.72, 12.32], [0.51, 8.01, 8.19], [11.07, 8.99, 9.52], [4.85, 13.62, 2.55], [0.34, 5.04, 5.93], [1.82, 5.28, 13.64]]}}, "density": {"method": "The volume that VASP's r²SCAN+rVV10 gave after the learned potential's quench.", "known_error": "It was about 4% under the measured density in 32 chalcogenide glasses and films.", "g_per_cm3": 4.49}, "thermal_conductivity": {"method": "Calculated by the harmonic theory of Allen and Feldman, in r²SCAN+rVV10 without spin, by our plane-wave PAW DFT code. That relaxed the cell's atoms again at its volume, to 0.003 eV/Å, and found its force constants by perturbation theory, at 300 eV and Γ. They were interpolated to 4×4×4 wavevectors, with the long-ranged forces of the Born charges. A mode's diffusivity sums its couplings to the others by the heat flux, and we gave that sum's delta function a Gaussian's standard deviation of 0.39 meV, which is four spacings of the lower half of the modes. The modes have Bose–Einstein statistics, and the structure is frozen at every temperature. Anharmonicity, the long free paths of sound waves, any electrons' heat and a film's interfaces are left out.", "known_error": "It usually reads low, and it failed its check on changes. For about 35 chalcogenide glasses and films at room temperature, it gave a median of about 0.75 of the measured value, and 0.6 to 1.15 for eight in ten. Most bulk selenides read about 0.7, as did Ge₂Sb₂Te₅, the best-measured film, while one laboratory's films and two Te-rich glasses mostly read high. It followed the changes among bulk Ge–Ga–Se glasses, but among like tellurides it did worse than assuming none. Other temperatures are unchecked, and many such glasses soften or crystallise below 600 K.", "at_300_k_w_per_m_k": 0.181, "along_x_y_and_z_at_300_k_w_per_m_k": [0.228, 0.15, 0.167], "by_temperature_w_per_m_k": {"100 K": 0.16, "150 K": 0.172, "200 K": 0.177, "250 K": 0.18, "300 K": 0.181, "400 K": 0.183, "500 K": 0.184, "600 K": 0.184}}, "dielectric_response": {"method": "Perturbation theory in r²SCAN+rVV10 by our DFT code, on one shifted k-point, with the ions' part from the harmonic modes at Γ. One soft mode can dominate that part in a cell.", "known_error": "These weren't checked against measurements, and defect levels in a quenched cell's gap can inflate them. In 99 chalcogenide cells the electronic constant was a median 6% above that of a method in VASP, and the static one 9%.", "electronic_dielectric_constant": 9.07, "static_dielectric_constant": 13.3, "mean_born_charges_e": {"As": 1.52, "Se": -1.3}}, "run_times": ["r²SCAN+rVV10 relaxation, perturbation theory with a field and Allen–Feldman sums in our DFT code (100 atoms): 1,082 s on 16 vCPUs (AMD EPYC)."]}